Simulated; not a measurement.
{"material": "amorphous Ta₅₂Y₄₈ oxide", "family": "amorphous high-κ oxides", "design": {"base": "Y", "second": "Ta", "second_percent": 52, "third": null, "third_percent": 0, "fourth": null, "fourth_percent": 0, "nitrogen": 0}, "nominal_atomic_percent": {"O": 66.89, "Ta": 17.22, "Y": 15.89}, "method": "One cell of this glass, which learned potentials quenched from the melt and DFT then relaxed. One cell's values scatter about the glass's. Springs kept the hot anions from pairing. So fast a quench leaves more disorder than a real glass has, and the composition may really crystallise or unmix. VASP then calculated the cells in r²SCAN+rVV10 at one k-point, without spin. A cell counts as relaxed if no force is over 0.15 eV/Å. A learned potential proposes how the ions follow a strain or a field, and directions in which it slides are pinned. That can leave one cell's modulus a fifth too high. The moduli are Voigt's averages, an upper bound. Neighbours are counted within 1.32 times the cation's usual distance to its three nearest anions, and their means are over the cations. The mean bond length averages each kind of bond's median. The formation energy is from the elements' crystals and molecules, whose runs had their own cutoff and k-meshes, with no correction. The electrons' responses are plain r²SCAN's. The spectrum is of independent electrons on a finer mesh, with the empty bands raised by HSE06's shift. Tauc's line is fitted where α is 30,000 to 200,000 per cm, and no gap is given where it ends well below the cells' lowest transitions. The index is at 633 nm, from ε∞ in a finite field, with that spectrum's dispersion.", "check_against_measurements": {"summary": "Against measurements on dense films and bulk glasses of oxides and oxynitrides, this method's mean error, and its root-mean-square error in a change, were: density 1% low and 5% (45 cases); Young's modulus 18% low and 21% (29 cases); index 1% high and 3% (34 cases); dielectric constant κ 3% low and 37% (76 cases); Tauc gap 13% low and 23% (31 cases, and 1 with no value). Over amorphous materials of all sorts, they were 1% high and 2% for 50 bond lengths, and 1% high and 13% for 53 coordination numbers. No formation energy or thermal conductivity was compared.", "properties": {"density": {"bar": "met", "least_change_taken_as_resolved": "12%"}, "Young's modulus": {"bar": "missed, with an error in a change of 21% (23% among films), against a bar of 11% and 64% for predicting no change", "least_change_taken_as_resolved": "26%"}, "refractive index": {"bar": "missed, with an error in a change of 4.1% among films, against a bar of 3.5% and 19% for predicting no change", "least_change_taken_as_resolved": "7%"}, "dielectric constant κ": {"bar": "missed, with an error in a change of 37% (45% among films), against a bar of 15% and 90% for predicting no change", "least_change_taken_as_resolved": "57%"}, "Tauc gap": {"bar": "missed, with an error in a change of 23%, against a bar of 9% and 39% for predicting no change", "least_change_taken_as_resolved": "26%"}, "mean bond length": {"bar": "missed, with an error in a change of 2.7% among films, against a bar of 2% and 22% for predicting no change", "least_change_taken_as_resolved": "4%"}, "mean coordination number": {"bar": "missed, with an error in a change of 13% (15% among films), against a bar of 10% and 69% for predicting no change", "least_change_taken_as_resolved": "17%"}}}, "atoms_in_the_cell": {"O": 68, "Ta": 17, "Y": 17}, "density_g_per_cm3": 6.855, "youngs_modulus_gpa": 109.63, "mean_coordination": 6.294, "mean_bond_length_angstrom": 2.161, "formation_energy_ev_per_atom": -3.451, "bulk_modulus_gpa": 97.517, "shear_modulus_gpa": 41.76, "failures": [], "structure_from_the_learned_potential": {"cubic_cell_side_angstrom": 11.204, "positions_angstrom": {"O": [[8.531, 0.701, 7.687], [2.1, 8.868, 5.133], [2.431, 3.871, 7.264], [1.825, 2.4, 9.416], [6.626, 4.474, 10.488], [1.46, 2.257, 4.956], [8.573, 7.772, 0.265], [6.819, 11.057, 5.318], [2.476, 4.529, 11.164], [4.049, 4.046, 4.954], [7.693, 9.562, 9.509], [4.166, 1.724, 7.659], [5.813, 6.893, 0.71], [4.188, 8.027, 8.77], [10.398, 8.788, 6.417], [1.186, 0.449, 0.367], [5.466, 9.404, 10.947], [3.637, 7.117, 3.031], [2.598, 2.11, 1.759], [4.963, 9.566, 3.943], [2.284, 6.086, 8.52], [8.037, 2.976, 1.695], [8.207, 3.432, 8.554], [0.368, 4.511, 9.597], [1.685, 8.379, 7.619], [8.937, 6.389, 8.443], [10.304, 3.791, 4.112], [0.37, 7.566, 9.933], [2.84, 9.648, 1.342], [7.575, 8.328, 6.45], [5.152, 2.874, 0.659], [2.309, 11.085, 6.333], [10.284, 9.853, 1.252], [6.309, 5.621, 3.915], [7.138, 1.156, 10.929], [10.823, 1.392, 2.852], [4.832, 10.019, 6.902], [8.916, 5.305, 2.354], [1.321, 5.678, 4.147], [0.028, 4.417, 1.573], [3.883, 0.643, 10.694], [5.954, 2.683, 3.331], [3.823, 4.68, 2.428], [6.298, 5.318, 7.54], [6.078, 0.402, 8.632], [8.522, 9.558, 3.958], [10.1, 2.535, 0.189], [0.451, 10.814, 8.213], [4.292, 4.096, 9.281], [7.6, 0.454, 2.466], [9.769, 6.808, 4.246], [6.847, 8.977, 2.079], [8.781, 1.875, 5.014], [0.048, 6.926, 2.058], [6.539, 2.369, 6.605], [2.662, 0.028, 3.39], [10.586, 2.543, 6.813], [8.477, 4.433, 6.001], [4.16, 6.527, 5.818], [4.365, 0.89, 5.145], [9.255, 5.215, 10.51], [10.897, 0.077, 5.522], [11.142, 6.141, 7.277], [6.637, 7.044, 9.29], [9.665, 0.142, 10.274], [2.312, 9.565, 9.895], [3.095, 7.084, 0.039], [4.977, 0.431, 2.004]], "Ta": [[9.4, 4.159, 0.853], [4.489, 5.665, 3.994], [0.81, 9.803, 6.706], [3.339, 10.305, 4.81], [10.729, 6.081, 9.103], [6.879, 8.077, 10.826], [10.795, 5.511, 3.385], [7.983, 0.155, 9.461], [6.848, 10.235, 3.477], [7.487, 5.152, 9.022], [2.947, 0.269, 1.144], [2.512, 7.732, 9.543], [5.544, 0.659, 6.638], [2.35, 4.208, 9.161], [6.269, 1.824, 1.722], [8.703, 2.728, 6.788], [10.847, 1.856, 4.616]], "Y": [[9.369, 8.188, 2.216], [2.052, 6.086, 1.725], [4.72, 5.028, 0.281], [9.509, 0.665, 1.299], [4.358, 10.209, 9.24], [3.431, 2.365, 3.707], [0.185, 9.984, 10.509], [4.628, 8.565, 1.727], [7.829, 3.907, 3.86], [1.548, 1.754, 7.267], [8.831, 10.319, 6.036], [1.069, 2.719, 0.344], [4.731, 3.843, 6.96], [5.267, 2.116, 9.813], [1.929, 6.644, 6.193], [5.688, 7.627, 7.154], [9.143, 6.875, 6.287]]}}, "structure_relaxed_by_dft": {"cubic_cell_side_angstrom": 11.119, "positions_angstrom": {"O": [[8.332, 0.736, 7.679], [2.154, 8.815, 5.091], [2.531, 4.18, 7.113], [2.28, 2.408, 9.254], [7.275, 4.458, 10.888], [1.481, 2.264, 4.825], [8.503, 7.806, 0.33], [6.809, 11.045, 5.289], [2.608, 4.506, 11.026], [4.026, 4.004, 4.87], [7.043, 9.445, 9.427], [4.174, 2.052, 7.35], [5.706, 6.803, 1.304], [4.247, 7.871, 8.615], [10.342, 8.629, 6.243], [1.052, 0.532, 0.215], [5.17, 9.164, 11.119], [3.462, 7.001, 3.134], [2.432, 2.117, 1.679], [4.959, 9.411, 4.069], [1.923, 6.09, 8.573], [7.979, 2.741, 1.746], [8.057, 3.589, 8.482], [0.482, 4.272, 9.407], [1.742, 8.218, 7.502], [8.989, 6.62, 8.446], [10.202, 3.633, 4.007], [0.42, 7.535, 9.918], [2.46, 9.533, 1.323], [7.527, 8.398, 6.32], [5.209, 2.887, 0.451], [2.263, 11.04, 6.403], [10.25, 9.828, 1.32], [6.357, 5.511, 4.096], [7.061, 0.949, 10.964], [10.719, 1.258, 2.771], [4.772, 10.065, 6.796], [8.78, 5.139, 2.272], [1.295, 5.453, 4.057], [11.115, 4.369, 1.462], [3.761, 0.453, 10.645], [5.829, 2.671, 3.21], [3.921, 4.618, 2.308], [6.592, 5.734, 7.508], [5.877, 0.616, 8.554], [8.518, 9.45, 3.953], [9.879, 2.522, 0.036], [0.202, 10.439, 8.228], [4.478, 4.323, 9.116], [7.446, 0.403, 2.504], [9.667, 6.63, 4.156], [6.733, 8.944, 2.029], [8.801, 1.771, 5.074], [0.102, 6.857, 2.027], [6.571, 2.522, 6.373], [2.674, 11.112, 3.374], [10.6, 2.527, 6.858], [8.524, 4.374, 5.931], [4.182, 6.364, 5.791], [4.361, 0.945, 5.062], [9.485, 5.273, 10.279], [10.875, 0.022, 5.456], [10.982, 5.944, 7.077], [6.338, 6.59, 9.928], [9.402, 10.943, 10.177], [2.375, 9.547, 9.721], [3.141, 7.06, 0.027], [4.773, 0.445, 1.934]], "Ta": [[9.01, 4.093, 0.681], [4.522, 5.557, 3.887], [0.78, 9.654, 6.681], [3.327, 10.275, 4.907], [10.86, 6.006, 8.972], [6.682, 7.968, 0.113], [10.7, 5.341, 3.242], [7.736, 0.059, 9.42], [6.83, 10.09, 3.542], [7.669, 5.373, 9.127], [2.719, 0.248, 1.144], [2.554, 7.739, 9.444], [5.56, 0.854, 6.534], [2.486, 4.305, 9.075], [6.152, 1.739, 1.62], [8.725, 2.734, 6.831], [10.774, 1.763, 4.508]], "Y": [[9.457, 8.141, 2.269], [2.056, 5.953, 1.644], [4.947, 5.081, 0.217], [9.33, 0.665, 1.209], [4.568, 10.006, 9.247], [3.456, 2.356, 3.559], [0.178, 9.803, 10.48], [4.311, 8.596, 1.955], [7.771, 3.729, 3.861], [1.755, 1.998, 7.007], [8.832, 10.276, 6.034], [0.943, 2.778, 0.183], [4.98, 4.196, 6.821], [4.637, 2.086, 9.62], [1.875, 6.362, 6.09], [5.565, 7.809, 6.795], [8.949, 6.737, 6.19]]}}, "run_times": ["melt and quench on the learned potential PET-MAD-S 1.6 (with VASP's single points, to correct its pressure), 6 runs (102 to 103 atoms): 6,315 to 9,760 s each on 4 vCPUs (AMD EPYC).", "r²SCAN+rVV10 relaxation in VASP, 6 runs (102 to 103 atoms): 449 to 1,371 s each on 16 vCPUs (AMD EPYC, Intel Xeon).", "r²SCAN response to a field in VASP, 4 runs (102 to 103 atoms): 1,444 to 2,786 s each on 16 vCPUs (AMD EPYC, Intel Xeon).", "r²SCAN+rVV10 force constants in VASP, 4 runs (102 to 103 atoms): 737 to 993 s each on 16 vCPUs (AMD EPYC, Intel Xeon).", "r²SCAN+rVV10 elastic constants in VASP, 6 runs (102 to 103 atoms): 1,051 to 1,354 s each on 16 vCPUs (AMD EPYC, Intel Xeon).", "HSE06 levels in VASP, 4 runs (102 to 103 atoms): 254 to 581 s each on 16 vCPUs (AMD EPYC, Intel Xeon).", "r²SCAN optical spectrum in VASP, 4 runs (102 to 103 atoms): 654 to 1,527 s each on 16 vCPUs (AMD EPYC, Intel Xeon)."]}